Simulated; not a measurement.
{"formula": "VRuIrGa", "space_group": "F-43m", "property": "Bader charges", "method": {"name": "r²SCAN, with Bader's analysis of the density", "program": "our DFT code", "known_error": "In our tests on over 100 crystals, our DFT code's and VASP's mean charges of an element differed by 0.01 e in the median, and by about 0.3 e at most, in perchlorates, where our DFT code's match a calculation with all the electrons."}, "notes": ["A Bader charge is not an oxidation state: in a salt it's usually smaller, and in an alloy it also counts how the atoms share the space.", "Our own script averages the atoms' charges, and gives any maximum of the density on a bond between two like atoms of a non-metal or metalloid to those atoms.", "Electrons between the atoms, as in an electride, count as an atom's unless the density has a maximum there.", "The values leave out spin–orbit coupling.", "The remaining notes are on the crystal's structure and ground state.", "r²SCAN can give a metal moments that are too large, or that the real one lacks, and can choose the wrong order."], "caution": "The crystal's structure or ground state is in some doubt; see the notes after the results.", "values": {"mean_charges_e": {"V": 1.26, "Ru": -0.57, "Ir": -1.3, "Ga": 0.6}, "mean_basin_volumes_Å3": {"V": 8.9, "Ru": 16.0, "Ir": 19.0, "Ga": 10.4}}, "structure": {"cell": {"a": 6.013}, "sites": [["V", "4a", 0, 0, 0], ["Ru", "4c", 0.25, 0.25, 0.25], ["Ir", "4d", 0.75, 0.75, 0.75], ["Ga", "4b", 0.5, 0.5, 0.5]], "relaxed_in": "r²SCAN", "starting_structure": "a calculated one from the Alexandria database"}, "ground_state": {"method": "r²SCAN", "program": "our DFT code", "energy_above_hull_meV_per_atom": 35, "magnetic_order": "ferromagnetic", "kind_of_order_is_decided_in_this_method": false}, "notes_on_the_results": {"notes": ["The remaining notes are on the crystal's structure and ground state.", "The magnetic order is undecided, since the lowest states are too close to rank with confidence."]}, "run_times": {"this_property": ["Our DFT code, r²SCAN single point with Bader charges (4 atoms, 16×16×16 k-mesh, spin-polarised): 53 s on 4 vCPUs (Intel Xeon)."]}}